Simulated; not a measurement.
{"material": "WC on InAlP₂(001)", "family": "semiconductors under one contact", "design": {"semiconductor": "InAlP2", "face": "(001)", "contact": "WC"}, "name": "WC on InAlP₂(001)", "semiconductor": "InAlP2", "semiconductor_face": "(001)", "contact": "WC", "contact_structure": "WC type", "contact_space_group": "P-6m2", "spin": "none, so any magnetic order is left out", "terminating_element": null, "segregated_element": null, "method": "Periodic cells of alternating semiconductor and contact, each with two interfaces and its own orientation of the contact, which takes the strain. The learned potential PET-MAD chose each cell's endings and arrangement. Our DFT code then relaxed all but the semiconductor's middle in r²SCAN (PAW, 480 eV). A barrier joins r²SCAN's Fermi level to the bulk's HSE06 band edges through the electrostatic potential in that middle, with spin–orbit coupling in the valence edge. It and the interface energy are means of the cell's two interfaces. The interface energy is against the bulk semiconductor and the strained contact, whose strain energy is the learned potential's, at the chemical potentials given, which are in the middle of any range that is left free, and against the pure element for any added atoms. That with no reservoir has each cell at the potentials that favour it least, of those that the two crystals allow with the difference between the two mixed elements held as given. A relaxation has settled once its forces are under 0.12 eV/Å and the next step promises under 0.03 eV, or once they are under 0.35 eV/Å and two steps have gained under 0.03 eV.", "check_against_measurements": {"summary": "The calculated electron barriers were compared with 84 published values, for cleanly laid metals and a few silicides on 16 semiconductors, and their difference between two semiconductors under one contact was 0.42 eV off (root mean square), or 0.38 eV without two partly finished cases. Diamond, SiC, GaN and ZnO were then set aside, as their barriers had been 0.6 to 1.2 eV off in separate checks of changing the contact, and on the other eleven it was 0.30 eV off, against 0.58 eV for predicting none, with barriers that were 0.16 eV too low on average, and nearly 0.4 eV on ZnS, ZnTe and CdTe. The difference between two contacts on one III–V crystal was worse than predicting none, and so was that between two nitrides or other such compounds on Si or Ge. On Ge, counting a later comparison, six of the seven contacts that were calculated under 0.35 eV measure 0.49 to 0.60. The ordered alloys, InAs, GaSb, AlSb, AlP, BP, BAs, BeTe, CdSe, the polar faces of CdS, compound contacts on any of these but Si and Ge, hole barriers, interface energies and the effect of changing the face are unchecked.", "properties": {"electron barrier": {"bar": "missed, with an error in a change of 0.42 eV, against a bar of 0.40 and 1.50 for predicting no change, once two partly finished cases are counted", "least_change_taken_as_resolved": "0.45 eV"}}, "failed": {"a barrier's change between two contacts on one III–V crystal": "an error in a change of 0.22 eV, against a bar of 0.40 and 0.17 for predicting no change", "a barrier's change between two nitrides or other such compounds on Si or Ge": "an error in a change of 0.36 eV, against a bar of 0.40 and 0.26 for predicting no change"}}, "notes": ["every interface is clean and at 0 K; the search lets the outer 3 to 4 Å of each crystal mix, which for a reactive metal can take up most or all of the contact, as that may be only 11 Å thick", "the search is short and can miss the lowest arrangement, and the barriers have no image lowering or band bending", "the k-mesh is shifted to leave out the zone's centre, so states at a band's very edge aren't sampled; a negative barrier means that the Fermi level lies in the band, and its size is rough", "VASP supplied the band edges' small steps from the k-mesh to the true extrema, and the spin–orbit shift", "the two mixed elements' chemical potentials differ as the energies of formation of InP and AlP do, or as nearly as the contact allows", "InAlP₂ is an ordered crystal, which stands for the alloy with equal parts"], "caution": "Some of these results are doubtful; see the notes after them.", "electron_barrier_eV": 0.99, "hole_barrier_eV": 1.25, "hse06_band_gap_eV": 2.23, "interface_energy_J_per_m2": 2.2, "interface_energy_with_no_reservoir_J_per_m2": 2.66, "values_are": "means over the cells", "cells_without_a_result": 0, "barrier_standard_error_eV": 0.18, "barrier_standard_error_is": "from the difference between a cell's two interfaces", "chemical_potentials_against_the_elements_eV": {"In": -0.36, "Al": -1.1, "P": -0.36, "W": -0.23, "C": -0.23}, "cells": [{"contact_face": "(10-10)", "contact_strains_percent": [0.0, -2.6], "area_angstrom2": 64.4, "formula": "C40Al16In17P37W48", "electron_barrier_eV": 1.01, "hole_barrier_eV": 1.22, "interface_energy_J_per_m2": 2.02, "rough_electron_barriers_at_the_semiconductors_upper_and_lower_faces_from_the_field_in_its_middle_eV": [0.54, 1.48], "k_mesh": [4, 4, 1], "largest_force_eV_per_angstrom": 0.072, "relaxation_settled": true, "thickest_mixed_layer_angstrom": 0.0, "contact_atoms": 88, "contact_atoms_over_3.6_angstrom_from_the_semiconductors": 60, "structure_from_the_learned_potential": {"lattice_angstrom": [[8.024, 0.0, 0.0], [0.0, 8.024, 0.0], [2.993, 0.969, 39.526]], "species": ["W", "W", "W", "W", "W", "W", "W", "W", "C", "C", "C", "C", "C", "C", "C", "C", "W", "W", "W", "W", "W", "W", "W", "W", "P", "P", "P", "P", "P", "In", "In", "In", "In", "In", "P", "P", "P", "P", "Al", "Al", "Al", "Al", "P", "P", "P", "P", "In", "In", "In", "In", "P", "P", "P", "P", "Al", "Al", "Al", "Al", "P", "P", "P", "P", "In", "In", "In", "In", "P", "P", "P", "P", "Al", "Al", "Al", "Al", "P", "P", "P", "P", "In", "In", "In", "In", "P", "P", "P", "P", "Al", "Al", "Al", "Al", "P", "P", "P", "P", "W", "W", "W", "W", "W", "W", "W", "W", "C", "C", "C", "C", "C", "C", "C", "C", "W", "W", "W", "W", "W", "W", "W", "W", "C", "C", "C", "C", "C", "C", "C", "C", "W", "W", "W", "W", "W", "W", "W", "W", "C", "C", "C", "C", "C", "C", "C", "C", "W", "W", "W", "W", "W", "W", "W", "W", "C", "C", "C", "C", "C", "C", "C", "C"], "cartesian_positions_angstrom": [[3.008, 1.019, -16.34], [5.025, 7.025, -16.34], [5.024, 3.019, -16.318], [3.01, 5.024, -16.318], [7.028, 1.015, -16.31], [1.005, 7.027, -16.31], [7.033, 5.018, -16.271], [1.001, 3.025, -16.27], [3.025, 7.036, -15.501], [5.01, 1.005, -15.501], [3.016, 3.022, -15.465], [5.02, 5.018, -15.465], [7.029, 7.034, -15.449], [1.006, 1.006, -15.45], [7.032, 3.016, -15.384], [1.003, 5.024, -15.384], [5.932, 8.007, -13.849], [4.03, 6.07, -13.848], [2.098, 0.03, -13.849], [4.008, 1.974, -13.847], [5.905, 3.982, -13.78], [2.126, 4.054, -13.779], [8.005, 1.895, -13.761], [0.035, 6.148, -13.759], [8.028, 4.024, -12.465], [5.999, 6.055, -12.358], [2.038, 1.984, -12.356], [5.963, 1.916, -12.339], [2.078, 6.122, -12.339], [4.018, 8.03, -11.138], [2.001, 2.614, -9.782], [6.017, 2.602, -9.781], [6.023, 5.437, -9.781], [2.012, 5.45, -9.782], [8.023, 1.998, -8.325], [0.005, 6.039, -8.323], [4.009, 2.02, -8.28], [4.019, 6.015, -8.273], [0.002, 0.007, -7.026], [4.014, 0.007, -7.018], [0.004, 4.018, -7.001], [4.015, 4.016, -6.958], [6.022, 0.001, -5.705], [6.032, 4.012, -5.682], [2.006, 0.0, -5.705], [1.999, 4.012, -5.681], [6.018, 6.018, -4.14], [6.018, 2.006, -4.14], [2.006, 6.018, -4.14], [2.006, 2.006, -4.14], [0.0, 6.018, -2.588], [0.0, 2.006, -2.588], [4.012, 6.018, -2.588], [4.012, 2.006, -2.588], [0.0, 0.0, -1.294], [8.024, 4.012, -1.294], [4.012, 8.024, -1.294], [4.012, 4.012, -1.294], [6.018, 0.0, 0.0], [6.018, 4.012, 0.0], [2.006, 0.0, 0.0], [2.006, 4.012, 0.0], [6.018, 6.018, 1.552], [6.018, 2.006, 1.552], [2.006, 6.018, 1.552], [2.006, 2.006, 1.552], [0.0, 6.018, 3.104], [0.0, 2.006, 3.104], [4.012, 6.018, 3.104], [4.012, 2.006, 3.104], [0.0, 0.0, 4.398], [8.024, 4.012, 4.398], [4.012, 8.024, 4.398], [4.012, 4.012, 4.398], [6.018, -0.006, 5.705], [6.018, 4.006, 5.705], [2.006, -0.006, 5.705], [2.006, 4.006, 5.705], [6.013, 6.013, 7.241], [2.002, 2.001, 7.241], [2.002, 6.013, 7.241], [6.014, 2.001, 7.241], [8.02, 1.99, 8.799], [4.008, 1.99, 8.799], [8.02, 6.002, 8.799], [4.008, 6.002, 8.799], [0.001, 3.996, 10.052], [4.013, 8.007, 10.052], [0.001, 8.007, 10.052], [4.013, 3.996, 10.052], [2.001, 3.99, 11.382], [6.013, 3.99, 11.382], [2.001, 8.002, 11.382], [6.013, 8.002, 11.382], [4.006, 3.989, 13.01], [8.017, 8.0, 13.01], [4.005, 8.0, 13.01], [8.017, 3.989, 13.01], [1.998, 1.982, 13.019], [1.998, 5.994, 13.02], [6.009, 5.994, 13.02], [6.009, 1.982, 13.019], [4.005, 1.982, 13.842], [4.005, 5.994, 13.842], [8.017, 5.994, 13.842], [8.017, 1.982, 13.842], [6.01, 8.0, 13.956], [1.998, 8.0, 13.956], [1.998, 3.989, 13.956], [6.01, 3.989, 13.956], [3.007, 2.98, 15.558], [3.007, 6.992, 15.558], [7.018, 6.992, 15.558], [0.991, 4.996, 15.559], [5.002, 0.984, 15.558], [7.018, 2.98, 15.558], [0.991, 0.985, 15.558], [5.002, 4.996, 15.559], [5.008, 2.987, 16.42], [3.0, 0.977, 16.421], [5.008, 6.998, 16.421], [3.0, 4.989, 16.421], [0.997, 2.987, 16.42], [7.012, 0.977, 16.42], [0.997, 6.999, 16.42], [7.012, 4.989, 16.42], [6.009, 5.994, 18.116], [4.003, 3.988, 18.115], [6.009, 1.982, 18.114], [4.003, 7.999, 18.114], [1.998, 5.994, 18.116], [8.016, 3.989, 18.114], [1.998, 1.983, 18.116], [8.016, 8.0, 18.113], [6.008, 3.988, 18.974], [4.002, 1.982, 18.975], [6.008, 7.998, 18.972], [4.002, 5.992, 18.978], [1.999, 3.989, 18.978], [8.016, 1.983, 18.972], [1.998, 7.998, 18.975], [8.016, 5.993, 18.974], [7.011, 6.995, 20.658], [5.002, 4.99, 20.668], [7.012, 2.987, 20.658], [5.003, 0.979, 20.66], [2.999, 6.994, 20.669], [0.997, 4.991, 20.668], [3.0, 2.988, 20.669], [0.996, 0.979, 20.659], [7.011, 4.99, 21.516], [4.997, 2.991, 21.524], [7.011, 0.978, 21.503], [5.0, 6.993, 21.523], [2.999, 4.99, 21.551], [0.997, 2.988, 21.523], [2.998, 0.978, 21.521], [1.0, 6.99, 21.524]]}, "structure_relaxed_in_r2scan": {"lattice_angstrom": [[8.024, 0.0, 0.0], [0.0, 8.024, 0.0], [2.998, 0.975, 39.582]], "species": ["W", "W", "W", "W", "W", "W", "W", "W", "C", "C", "C", "C", "C", "C", "C", "C", "W", "W", "W", "W", "W", "W", "W", "W", "P", "P", "P", "P", "P", "In", "In", "In", "In", "In", "P", "P", "P", "P", "Al", "Al", "Al", "Al", "P", "P", "P", "P", "In", "In", "In", "In", "P", "P", "P", "P", "Al", "Al", "Al", "Al", "P", "P", "P", "P", "In", "In", "In", "In", "P", "P", "P", "P", "Al", "Al", "Al", "Al", "P", "P", "P", "P", "In", "In", "In", "In", "P", "P", "P", "P", "Al", "Al", "Al", "Al", "P", "P", "P", "P", "W", "W", "W", "W", "W", "W", "W", "W", "C", "C", "C", "C", "C", "C", "C", "C", "W", "W", "W", "W", "W", "W", "W", "W", "C", "C", "C", "C", "C", "C", "C", "C", "W", "W", "W", "W", "W", "W", "W", "W", "C", "C", "C", "C", "C", "C", "C", "C", "W", "W", "W", "W", "W", "W", "W", "W", "C", "C", "C", "C", "C", "C", "C", "C"], "cartesian_positions_angstrom": [[3.007, 1.016, -16.375], [5.027, 7.021, -16.375], [5.021, 3.022, -16.358], [3.013, 5.015, -16.358], [7.032, 1.01, -16.353], [1.002, 7.027, -16.353], [7.033, 5.016, -16.324], [1.001, 3.02, -16.324], [3.027, 7.05, -15.522], [5.007, 0.987, -15.522], [3.022, 3.017, -15.474], [5.012, 5.019, -15.474], [7.034, 7.036, -15.46], [1.0, 1.001, -15.46], [7.027, 3.017, -15.434], [1.006, 5.02, -15.434], [5.979, 8.052, -13.865], [3.986, 6.088, -13.87], [2.054, -0.018, -13.866], [4.047, 1.948, -13.871], [5.901, 3.936, -13.808], [2.133, 4.101, -13.808], [7.954, 1.927, -13.778], [0.079, 6.11, -13.779], [8.029, 4.018, -12.444], [5.968, 6.055, -12.384], [2.065, 1.98, -12.385], [5.94, 1.917, -12.261], [2.093, 6.119, -12.259], [4.017, 8.028, -11.091], [1.992, 2.615, -9.798], [6.022, 2.582, -9.743], [6.035, 5.413, -9.798], [2.005, 5.447, -9.745], [8.034, 1.985, -8.321], [-0.008, 6.038, -8.322], [3.995, 2.026, -8.274], [4.031, 5.998, -8.276], [0.001, -0.0, -7.012], [4.013, -0.0, -7.014], [0.001, 4.012, -7.005], [4.013, 4.013, -6.939], [6.019, 0.002, -5.697], [6.035, 4.011, -5.672], [2.007, 0.0, -5.698], [1.991, 4.013, -5.672], [6.018, 6.018, -4.14], [6.018, 2.006, -4.14], [2.006, 6.018, -4.14], [2.006, 2.006, -4.14], [0.0, 6.018, -2.588], [0.0, 2.006, -2.588], [4.012, 6.018, -2.588], [4.012, 2.006, -2.588], [0.0, 0.0, -1.294], [8.024, 4.012, -1.294], [4.012, 8.024, -1.294], [4.012, 4.012, -1.294], [6.018, 0.0, 0.0], [6.018, 4.012, 0.0], [2.006, 0.0, 0.0], [2.006, 4.012, 0.0], [6.018, 6.018, 1.552], [6.018, 2.006, 1.552], [2.006, 6.018, 1.552], [2.006, 2.006, 1.552], [0.0, 6.018, 3.104], [0.0, 2.006, 3.104], [4.012, 6.018, 3.104], [4.012, 2.006, 3.104], [0.0, 0.0, 4.398], [8.024, 4.012, 4.398], [4.012, 8.024, 4.398], [4.012, 4.012, 4.398], [6.017, -0.006, 5.701], [6.017, 4.006, 5.701], [2.006, -0.006, 5.701], [2.006, 4.006, 5.701], [6.016, 6.012, 7.236], [2.004, 2.0, 7.236], [2.004, 6.012, 7.236], [6.016, 2.0, 7.236], [8.022, 1.995, 8.789], [4.01, 1.995, 8.789], [8.022, 6.007, 8.789], [4.01, 6.007, 8.789], [-0.002, 4.0, 10.042], [4.01, 8.012, 10.042], [-0.002, 8.012, 10.042], [4.009, 4.0, 10.042], [2.003, 3.994, 11.409], [6.015, 3.993, 11.409], [2.003, 8.005, 11.409], [6.015, 8.005, 11.409], [4.007, 3.992, 13.076], [8.019, 8.004, 13.076], [4.007, 8.004, 13.075], [8.019, 3.992, 13.076], [2.001, 1.986, 13.085], [2.0, 5.998, 13.085], [6.012, 5.998, 13.085], [6.012, 1.986, 13.085], [4.007, 1.986, 13.901], [4.006, 5.998, 13.902], [8.018, 5.998, 13.902], [8.019, 1.986, 13.902], [6.012, 8.004, 13.973], [2.001, 8.004, 13.973], [2.001, 3.992, 13.973], [6.013, 3.992, 13.973], [3.006, 2.985, 15.618], [3.007, 6.997, 15.618], [7.018, 6.997, 15.618], [0.995, 4.998, 15.617], [5.006, 0.986, 15.618], [7.018, 2.985, 15.617], [0.994, 0.986, 15.617], [5.006, 4.998, 15.617], [5.009, 2.99, 16.468], [3.003, 0.981, 16.468], [5.01, 7.001, 16.468], [3.003, 4.993, 16.468], [0.998, 2.991, 16.468], [7.015, 0.981, 16.468], [0.998, 7.002, 16.468], [7.015, 4.992, 16.468], [6.011, 5.997, 18.154], [4.006, 3.991, 18.155], [6.012, 1.985, 18.153], [4.006, 8.003, 18.155], [2.001, 5.998, 18.154], [8.019, 3.992, 18.155], [2.001, 1.986, 18.154], [8.018, 8.003, 18.154], [6.011, 3.991, 19.006], [4.006, 1.986, 19.005], [6.011, 8.002, 19.004], [4.005, 5.996, 19.008], [2.001, 3.992, 19.008], [8.019, 1.986, 19.003], [2.001, 8.003, 19.006], [8.019, 5.997, 19.005], [7.015, 6.998, 20.686], [5.006, 4.993, 20.694], [7.015, 2.99, 20.686], [5.006, 0.982, 20.688], [3.003, 6.998, 20.695], [1.0, 4.995, 20.694], [3.003, 2.99, 20.695], [1.0, 0.983, 20.688], [7.015, 4.994, 21.54], [5.003, 2.993, 21.551], [7.015, 0.982, 21.528], [5.007, 6.997, 21.548], [3.003, 4.994, 21.56], [1.0, 2.991, 21.548], [3.003, 0.982, 21.547], [1.003, 6.995, 21.551]]}}, {"contact_face": "(10-10)", "contact_strains_percent": [0.0, -2.6], "area_angstrom2": 80.5, "formula": "C50Al20In20P48W60", "electron_barrier_eV": 1.15, "hole_barrier_eV": 1.08, "interface_energy_J_per_m2": 2.22, "rough_electron_barriers_at_the_semiconductors_upper_and_lower_faces_from_the_field_in_its_middle_eV": [1.41, 0.9], "k_mesh": [4, 4, 1], "largest_force_eV_per_angstrom": 0.091, "relaxation_settled": true, "thickest_mixed_layer_angstrom": 0.0, "contact_atoms": 110, "contact_atoms_over_3.6_angstrom_from_the_semiconductors": 74, "structure_from_the_learned_potential": {"lattice_angstrom": [[4.012, 8.024, 0.0], [-8.024, 4.012, 0.0], [2.883, -3.425, 39.039]], "species": ["W", "W", "W", "W", "W", "W", "W", "W", "W", "W", "C", "C", "C", "C", "C", "C", "C", "C", "C", "C", "W", "W", "W", "W", "W", "W", "W", "W", "W", "W", "P", "P", "P", "P", "P", "P", "P", "In", "In", "In", "In", "In", "P", "P", "P", "P", "P", "Al", "Al", "Al", "Al", "Al", "P", "P", "P", "P", "P", "In", "In", "In", "In", "In", "P", "P", "P", "P", "P", "Al", "Al", "Al", "Al", "Al", "P", "P", "P", "P", "P", "In", "In", "In", "In", "In", "P", "P", "P", "P", "P", "Al", "Al", "Al", "Al", "Al", "P", "P", "P", "P", "P", "In", "In", "In", "In", "In", "P", "P", "P", "P", "P", "Al", "Al", "Al", "Al", "Al", "P", "P", "P", "P", "P", "P", "W", "W", "W", "W", "W", "W", "W", "W", "W", "W", "C", "C", "C", "C", "C", "C", "C", "C", "C", "C", "W", "W", "W", "W", "W", "W", "W", "W", "W", "W", "C", "C", "C", "C", "C", "C", "C", "C", "C", "C", "W", "W", "W", "W", "W", "W", "W", "W", "W", "W", "C", "C", "C", "C", "C", "C", "C", "C", "C", "C", "W", "W", "W", "W", "W", "W", "W", "W", "W", "W", "C", "C", "C", "C", "C", "C", "C", "C", "C", "C"], "cartesian_positions_angstrom": [[2.622, 8.231, -15.596], [-6.588, 3.826, -15.594], [-2.98, 9.021, -15.566], [-0.984, 3.036, -15.567], [-0.173, 8.623, -15.563], [-3.792, 3.431, -15.558], [-6.189, 6.639, -15.539], [2.228, 5.42, -15.539], [-0.578, 5.828, -15.525], [-3.386, 6.227, -15.522], [0.211, 1.424, -14.765], [-2.594, 1.815, -14.762], [-1.373, 10.234, -14.761], [-4.176, 10.635, -14.761], [1.038, 7.034, -14.682], [-5.002, 5.016, -14.677], [0.629, 4.227, -14.669], [-1.77, 7.424, -14.666], [-2.194, 4.625, -14.665], [-4.588, 7.831, -14.665], [0.018, 0.02, -13.163], [0.364, 2.762, -13.071], [-1.513, 8.913, -13.066], [-2.432, 3.124, -13.062], [-4.31, 9.302, -13.064], [1.342, 8.526, -13.05], [-5.329, 3.515, -13.043], [-4.776, 6.384, -12.984], [0.813, 5.669, -12.983], [-1.982, 6.021, -12.978], [-5.983, 8.041, -11.72], [2.564, 6.929, -11.66], [-6.531, 5.134, -11.658], [-0.822, 4.297, -11.656], [-3.132, 7.749, -11.662], [-3.681, 4.591, -11.624], [-0.287, 7.446, -11.61], [-1.824, 10.137, -10.364], [-2.184, 1.917, -10.363], [-2.006, 6.019, -9.832], [2.048, 5.76, -9.456], [-6.057, 6.305, -9.447], [0.002, 10.034, -8.454], [-3.734, 10.028, -8.372], [-0.274, 2.022, -8.37], [-3.939, 6.041, -8.15], [-0.066, 6.005, -8.154], [0.004, 0.007, -7.066], [-4.037, 3.936, -7.02], [0.03, 8.11, -7.02], [-3.916, 8.097, -6.946], [-0.089, 3.953, -6.945], [-6.036, 4.014, -5.722], [2.01, 4.012, -5.736], [2.032, 8.021, -5.724], [-2.071, 4.0, -5.666], [-1.934, 8.035, -5.666], [-2.006, 10.03, -4.14], [-6.018, 6.018, -4.14], [2.006, 6.018, -4.14], [-2.006, 2.006, -4.14], [-2.006, 6.018, -4.14], [0.0, 10.03, -2.588], [-4.012, 6.018, -2.588], [-4.012, 10.03, -2.588], [0.0, 2.006, -2.588], [0.0, 6.018, -2.588], [-4.012, 4.012, -1.294], [-4.012, 8.024, -1.294], [0.0, 0.0, -1.294], [0.0, 4.012, -1.294], [0.0, 8.024, -1.294], [-6.018, 4.012, 0.0], [2.006, 4.012, 0.0], [2.006, 8.024, 0.0], [-2.006, 4.012, 0.0], [-2.006, 8.024, 0.0], [-2.006, 10.03, 1.552], [-6.018, 6.018, 1.552], [2.006, 6.018, 1.552], [-2.006, 2.006, 1.552], [-2.006, 6.018, 1.552], [0.0, 10.03, 3.104], [-4.012, 6.018, 3.104], [-4.012, 10.03, 3.104], [0.0, 2.006, 3.104], [0.0, 6.018, 3.104], [-4.012, 4.012, 4.398], [-4.012, 8.024, 4.398], [0.0, 0.0, 4.398], [0.0, 4.012, 4.398], [0.0, 8.024, 4.398], [-6.031, 3.989, 5.694], [2.002, 4.024, 5.741], [2.011, 7.986, 5.681], [-2.0, 3.977, 5.649], [-2.002, 8.083, 5.697], [-1.972, 6.011, 7.131], [-2.028, 1.976, 7.202], [-6.116, 5.979, 7.261], [2.059, 6.048, 7.331], [-2.009, 10.064, 7.335], [-3.986, 5.939, 8.605], [-0.037, 5.995, 8.763], [0.073, 9.959, 8.832], [-0.123, 1.937, 8.875], [-3.982, 10.165, 8.961], [-4.111, 7.952, 9.858], [0.027, 3.993, 10.062], [-3.945, 4.023, 10.101], [-0.241, 7.923, 10.22], [-0.017, 0.111, 10.535], [-5.867, 4.841, 11.265], [-2.384, 7.478, 11.296], [-5.955, 7.884, 11.289], [-1.888, 4.25, 11.562], [1.668, 7.119, 11.572], [-0.9, 10.031, 11.739], [-5.736, 6.392, 13.212], [-2.852, 5.987, 13.222], [-5.379, 9.286, 13.223], [-0.54, 2.826, 13.312], [-6.109, 3.55, 13.321], [-2.473, 8.866, 13.31], [3.091, 8.036, 13.318], [-0.101, 5.629, 13.322], [0.308, 8.424, 13.327], [-3.319, 3.183, 13.334], [-4.132, 7.616, 14.026], [-7.333, 5.232, 14.085], [-4.494, 4.799, 14.106], [1.083, 4.013, 14.107], [-3.738, 10.43, 14.117], [-1.294, 7.227, 14.142], [-2.112, 1.607, 14.157], [-1.69, 4.427, 14.225], [1.494, 6.804, 14.226], [-0.902, 10.024, 14.271], [-4.314, 6.221, 15.786], [-3.92, 9.018, 15.795], [0.906, 2.608, 15.802], [-7.526, 3.815, 15.819], [-1.504, 5.823, 15.831], [1.305, 5.404, 15.826], [-1.905, 3.005, 15.839], [1.708, 8.227, 15.84], [-4.712, 3.423, 15.848], [-1.111, 8.612, 15.848], [0.103, 7.016, 16.7], [-3.51, 1.803, 16.704], [-2.318, 10.231, 16.695], [2.912, 6.612, 16.687], [-3.109, 4.617, 16.692], [-5.919, 5.021, 16.674], [-0.695, 1.401, 16.688], [-2.723, 7.416, 16.678], [-5.513, 7.814, 16.664], [-0.299, 4.206, 16.695], [3.111, 8.022, 18.38], [-0.499, 2.806, 18.382], [-3.309, 3.21, 18.387], [-6.12, 3.612, 18.378], [-0.099, 5.612, 18.383], [-2.911, 6.017, 18.378], [-5.717, 6.418, 18.37], [0.302, 8.422, 18.386], [-2.513, 8.823, 18.376], [-5.315, 9.221, 18.373], [1.507, 6.814, 19.239], [-2.104, 1.602, 19.243], [-0.905, 10.028, 19.238], [-3.713, 10.427, 19.236], [-1.705, 4.409, 19.245], [-4.515, 4.812, 19.239], [-7.321, 5.213, 19.24], [-1.307, 7.216, 19.238], [-4.116, 7.617, 19.235], [1.105, 4.005, 19.24], [-7.524, 3.812, 20.926], [0.903, 2.604, 20.936], [-1.903, 3.008, 20.936], [-4.713, 3.411, 20.929], [1.305, 5.408, 20.926], [-1.506, 5.81, 20.93], [-4.315, 6.213, 20.932], [1.708, 8.222, 20.924], [-1.104, 8.622, 20.922], [-3.915, 9.022, 20.922], [2.908, 6.614, 21.777], [-0.703, 1.405, 21.8], [-3.506, 1.808, 21.783], [-2.31, 10.231, 21.769], [-0.301, 4.2, 21.8], [-3.109, 4.609, 21.804], [-5.918, 5.016, 21.798], [0.101, 7.01, 21.771], [-2.714, 7.409, 21.782], [-5.517, 7.81, 21.797]]}, "structure_relaxed_in_r2scan": {"lattice_angstrom": [[4.012, 8.024, 0.0], [-8.024, 4.012, 0.0], [2.908, -3.442, 39.005]], "species": ["W", "W", "W", "W", "W", "W", "W", "W", "W", "W", "C", "C", "C", "C", "C", "C", "C", "C", "C", "C", "W", "W", "W", "W", "W", "W", "W", "W", "W", "W", "P", "P", "P", "P", "P", "P", "P", "In", "In", "In", "In", "In", "P", "P", "P", "P", "P", "Al", "Al", "Al", "Al", "Al", "P", "P", "P", "P", "P", "In", "In", "In", "In", "In", "P", "P", "P", "P", "P", "Al", "Al", "Al", "Al", "Al", "P", "P", "P", "P", "P", "In", "In", "In", "In", "In", "P", "P", "P", "P", "P", "Al", "Al", "Al", "Al", "Al", "P", "P", "P", "P", "P", "In", "In", "In", "In", "In", "P", "P", "P", "P", "P", "Al", "Al", "Al", "Al", "Al", "P", "P", "P", "P", "P", "P", "W", "W", "W", "W", "W", "W", "W", "W", "W", "W", "C", "C", "C", "C", "C", "C", "C", "C", "C", "C", "W", "W", "W", "W", "W", "W", "W", "W", "W", "W", "C", "C", "C", "C", "C", "C", "C", "C", "C", "C", "W", "W", "W", "W", "W", "W", "W", "W", "W", "W", "C", "C", "C", "C", "C", "C", "C", "C", "C", "C", "W", "W", "W", "W", "W", "W", "W", "W", "W", "W", "C", "C", "C", "C", "C", "C", "C", "C", "C", "C"], "cartesian_positions_angstrom": [[2.613, 8.226, -15.568], [-6.601, 3.814, -15.567], [-2.998, 9.02, -15.535], [-0.99, 3.019, -15.535], [-0.188, 8.624, -15.522], [-3.8, 3.416, -15.521], [-6.202, 6.624, -15.519], [2.214, 5.417, -15.52], [-0.588, 5.826, -15.481], [-3.4, 6.213, -15.481], [0.196, 1.41, -14.718], [-2.592, 1.809, -14.701], [-1.397, 10.23, -14.7], [-4.184, 10.631, -14.717], [1.03, 7.03, -14.628], [-5.018, 5.009, -14.628], [0.626, 4.216, -14.614], [-1.787, 7.42, -14.597], [-2.202, 4.618, -14.597], [-4.612, 7.826, -14.613], [0.01, 0.005, -13.136], [0.408, 2.767, -13.042], [-1.564, 8.933, -13.008], [-2.418, 3.101, -13.007], [-4.393, 9.277, -13.041], [1.317, 8.536, -13.009], [-5.317, 3.5, -13.008], [-4.806, 6.387, -12.953], [0.818, 5.654, -12.951], [-1.994, 6.018, -12.9], [-6.004, 8.027, -11.629], [2.574, 6.979, -11.593], [-6.565, 5.066, -11.593], [-0.808, 4.26, -11.612], [-3.178, 7.779, -11.614], [-3.681, 4.631, -11.611], [-0.31, 7.402, -11.604], [-1.838, 10.109, -10.301], [-2.17, 1.929, -10.301], [-2.006, 6.018, -9.838], [2.034, 5.76, -9.462], [-6.042, 6.281, -9.458], [0.001, 10.029, -8.438], [-3.749, 10.01, -8.366], [-0.259, 2.024, -8.366], [-3.937, 6.046, -8.156], [-0.071, 5.991, -8.16], [0.002, -0.001, -7.064], [-4.036, 3.94, -7.019], [0.029, 8.095, -7.019], [-3.926, 8.087, -6.938], [-0.085, 3.949, -6.941], [-6.038, 4.014, -5.72], [2.005, 4.012, -5.725], [2.03, 8.02, -5.72], [-2.069, 4.003, -5.665], [-1.94, 8.033, -5.666], [-2.006, 10.03, -4.14], [-6.018, 6.018, -4.14], [2.006, 6.018, -4.14], [-2.006, 2.006, -4.14], [-2.006, 6.018, -4.14], [0.0, 10.03, -2.588], [-4.012, 6.018, -2.588], [-4.012, 10.03, -2.588], [0.0, 2.006, -2.588], [0.0, 6.018, -2.588], [-4.012, 4.012, -1.294], [-4.012, 8.024, -1.294], [0.0, 0.0, -1.294], [0.0, 4.012, -1.294], [0.0, 8.024, -1.294], [-6.018, 4.012, 0.0], [2.006, 4.012, 0.0], [2.006, 8.024, 0.0], [-2.006, 4.012, 0.0], [-2.006, 8.024, 0.0], [-2.006, 10.03, 1.552], [-6.018, 6.018, 1.552], [2.006, 6.018, 1.552], [-2.006, 2.006, 1.552], [-2.006, 6.018, 1.552], [0.0, 10.03, 3.104], [-4.012, 6.018, 3.104], [-4.012, 10.03, 3.104], [0.0, 2.006, 3.104], [0.0, 6.018, 3.104], [-4.012, 4.012, 4.398], [-4.012, 8.024, 4.398], [0.0, 0.0, 4.398], [0.0, 4.012, 4.398], [0.0, 8.024, 4.398], [-6.035, 3.994, 5.698], [2.006, 4.031, 5.739], [2.017, 7.995, 5.679], [-2.002, 3.983, 5.647], [-2.007, 8.106, 5.69], [-1.998, 6.029, 7.103], [-2.02, 1.985, 7.203], [-6.126, 5.988, 7.26], [2.092, 6.059, 7.327], [-2.041, 10.076, 7.35], [-3.996, 5.98, 8.613], [-0.047, 6.032, 8.704], [0.062, 9.978, 8.816], [-0.108, 1.962, 8.885], [-3.992, 10.206, 9.016], [-4.132, 7.987, 9.916], [-0.009, 4.05, 9.985], [-3.908, 4.048, 10.049], [-0.259, 7.927, 10.156], [0.046, 0.234, 10.646], [-5.766, 4.831, 11.267], [-2.381, 7.45, 11.3], [-6.04, 7.894, 11.284], [-1.819, 4.245, 11.627], [1.478, 7.052, 11.684], [-0.801, 9.922, 11.807], [-5.724, 6.38, 13.232], [-2.851, 5.951, 13.272], [-5.36, 9.246, 13.246], [-0.514, 2.777, 13.338], [-6.095, 3.518, 13.329], [-2.465, 8.823, 13.352], [3.111, 8.007, 13.304], [-0.087, 5.614, 13.35], [0.319, 8.409, 13.438], [-3.302, 3.154, 13.374], [-4.135, 7.581, 14.058], [-7.292, 5.195, 14.093], [-4.474, 4.772, 14.132], [1.086, 3.997, 14.127], [-3.719, 10.402, 14.116], [-1.281, 7.184, 14.194], [-2.098, 1.586, 14.188], [-1.678, 4.397, 14.24], [1.525, 6.768, 14.256], [-0.894, 10.008, 14.293], [-4.303, 6.188, 15.818], [-3.909, 8.995, 15.829], [0.917, 2.578, 15.831], [-7.511, 3.78, 15.842], [-1.495, 5.79, 15.87], [1.318, 5.38, 15.864], [-1.891, 2.982, 15.877], [1.722, 8.192, 15.887], [-4.704, 3.385, 15.888], [-1.096, 8.593, 15.903], [0.12, 6.986, 16.737], [-3.497, 1.78, 16.742], [-2.313, 10.204, 16.727], [2.928, 6.584, 16.72], [-3.098, 4.593, 16.724], [-5.907, 4.995, 16.702], [-0.679, 1.375, 16.716], [-2.714, 7.39, 16.708], [-5.507, 7.787, 16.695], [-0.286, 4.175, 16.726], [3.125, 7.994, 18.403], [-0.486, 2.778, 18.406], [-3.297, 3.183, 18.411], [-6.109, 3.583, 18.402], [-0.088, 5.584, 18.407], [-2.901, 5.988, 18.402], [-5.707, 6.39, 18.392], [0.314, 8.395, 18.413], [-2.503, 8.796, 18.401], [-5.304, 9.195, 18.396], [1.521, 6.786, 19.26], [-2.089, 1.577, 19.262], [-0.895, 10.003, 19.259], [-3.702, 10.402, 19.258], [-1.693, 4.383, 19.262], [-4.506, 4.79, 19.259], [-7.308, 5.189, 19.261], [-1.296, 7.19, 19.256], [-4.106, 7.591, 19.255], [1.117, 3.978, 19.261], [-7.511, 3.784, 20.941], [0.914, 2.578, 20.953], [-1.89, 2.98, 20.946], [-4.702, 3.384, 20.939], [1.317, 5.384, 20.94], [-1.495, 5.786, 20.939], [-4.306, 6.189, 20.944], [1.72, 8.194, 20.936], [-1.093, 8.596, 20.929], [-3.904, 8.997, 20.934], [2.92, 6.589, 21.801], [-0.687, 1.38, 21.812], [-3.495, 1.782, 21.788], [-2.297, 10.208, 21.781], [-0.29, 4.175, 21.812], [-3.099, 4.586, 21.805], [-5.906, 4.994, 21.812], [0.112, 6.985, 21.781], [-2.703, 7.387, 21.787], [-5.508, 7.788, 21.812]]}}, {"contact_face": "(10-10)", "contact_strains_percent": [0.0, -2.6], "area_angstrom2": 80.5, "formula": "C51Al20In20P47W60", "electron_barrier_eV": 0.79, "hole_barrier_eV": 1.44, "interface_energy_J_per_m2": 2.35, "k_mesh": [4, 4, 1], "largest_force_eV_per_angstrom": 0.101, "relaxation_settled": true, "thickest_mixed_layer_angstrom": 0.0, "contact_atoms": 111, "contact_atoms_over_3.6_angstrom_from_the_semiconductors": 71, "structure_from_the_learned_potential": {"lattice_angstrom": [[4.012, 8.024, 0.0], [-8.024, 4.012, 0.0], [-1.551, 3.66, 39.278]], "species": ["W", "W", "W", "W", "W", "W", "W", "W", "W", "W", "C", "C", "C", "C", "C", "C", "C", "C", "C", "C", "W", "W", "W", "W", "W", "W", "W", "W", "W", "W", "C", "P", "P", "P", "P", "P", "P", "In", "In", "In", "In", "In", "P", "P", "P", "P", "P", "Al", "Al", "Al", "Al", "Al", "P", "P", "P", "P", "P", "In", "In", "In", "In", "In", "P", "P", "P", "P", "P", "Al", "Al", "Al", "Al", "Al", "P", "P", "P", "P", "P", "In", "In", "In", "In", "In", "P", "P", "P", "P", "P", "Al", "Al", "Al", "Al", "Al", "P", "P", "P", "P", "P", "In", "In", "In", "In", "In", "P", "P", "P", "P", "P", "Al", "Al", "Al", "Al", "Al", "P", "P", "P", "P", "P", "P", "W", "W", "W", "W", "W", "W", "W", "W", "W", "W", "C", "C", "C", "C", "C", "C", "C", "C", "C", "C", "W", "W", "W", "W", "W", "W", "W", "W", "W", "W", "C", "C", "C", "C", "C", "C", "C", "C", "C", "C", "W", "W", "W", "W", "W", "W", "W", "W", "W", "W", "C", "C", "C", "C", "C", "C", "C", "C", "C", "C", "W", "W", "W", "W", "W", "W", "W", "W", "W", "W", "C", "C", "C", "C", "C", "C", "C", "C", "C", "C"], "cartesian_positions_angstrom": [[-1.098, 9.168, -15.622], [-1.489, 6.334, -15.611], [-4.312, 6.731, -15.598], [-3.906, 9.551, -15.601], [1.728, 8.77, -15.6], [1.316, 5.941, -15.594], [-4.716, 3.936, -15.556], [-1.886, 3.544, -15.551], [-7.518, 4.337, -15.546], [0.912, 3.139, -15.54], [0.113, 7.591, -14.819], [-2.69, 7.925, -14.799], [-3.493, 2.344, -14.736], [2.911, 7.14, -14.736], [-3.096, 5.135, -14.717], [-5.501, 8.354, -14.708], [-5.931, 5.533, -14.702], [-2.325, 10.749, -14.693], [-0.687, 1.946, -14.686], [-0.278, 4.742, -14.678], [-4.015, 8.041, -13.15], [-1.269, 7.772, -13.158], [1.444, 7.431, -13.142], [-4.526, 5.353, -13.091], [-0.872, 10.438, -13.078], [-2.113, 2.124, -13.055], [-3.813, 10.771, -13.037], [-1.69, 5.083, -13.009], [1.206, 4.725, -12.97], [0.688, 1.737, -12.973], [-0.078, 6.315, -12.412], [-6.154, 4.028, -11.765], [-3.326, 3.759, -11.731], [-0.451, 3.471, -11.697], [-5.615, 7.034, -11.685], [3.027, 8.448, -11.669], [-2.502, 9.145, -11.63], [1.903, 5.879, -10.338], [-1.952, 5.986, -10.254], [-1.945, 2.18, -9.836], [-6.002, 5.773, -9.489], [-2.055, 10.402, -9.463], [0.005, 6.034, -8.491], [-4.266, 10.053, -8.348], [-3.796, 6.009, -8.324], [-3.925, 2.003, -8.224], [-0.056, 1.999, -8.127], [-4.01, 8.04, -7.042], [-0.021, 7.948, -7.042], [0.033, 4.112, -7.022], [-3.929, 4.046, -6.953], [3.922, 7.971, -6.93], [-6.012, 4.002, -5.733], [2.025, 4.017, -5.717], [1.932, 8.012, -5.669], [-1.941, 4.024, -5.677], [-2.013, 8.027, -5.729], [-2.006, 10.03, -4.14], [-6.018, 6.018, -4.14], [2.006, 6.018, -4.14], [-2.006, 2.006, -4.14], [-2.006, 6.018, -4.14], [0.0, 10.03, -2.588], [-4.012, 6.018, -2.588], [-4.012, 10.03, -2.588], [0.0, 2.006, -2.588], [0.0, 6.018, -2.588], [-4.012, 4.012, -1.294], [-4.012, 8.024, -1.294], [0.0, 0.0, -1.294], [0.0, 4.012, -1.294], [0.0, 8.024, -1.294], [-6.018, 4.012, 0.0], [2.006, 4.012, 0.0], [2.006, 8.024, 0.0], [-2.006, 4.012, 0.0], [-2.006, 8.024, 0.0], [-2.006, 10.03, 1.552], [-6.018, 6.018, 1.552], [2.006, 6.018, 1.552], [-2.006, 2.006, 1.552], [-2.006, 6.018, 1.552], [0.0, 10.03, 3.104], [-4.012, 6.018, 3.104], [-4.012, 10.03, 3.104], [0.0, 2.006, 3.104], [0.0, 6.018, 3.104], [-4.012, 4.012, 4.398], [-4.012, 8.024, 4.398], [0.0, 0.0, 4.398], [0.0, 4.012, 4.398], [0.0, 8.024, 4.398], [-5.999, 4.071, 5.714], [2.009, 3.977, 5.707], [2.007, 8.023, 5.718], [-2.014, 3.984, 5.703], [-2.015, 8.008, 5.666], [-1.935, 10.035, 7.152], [-2.094, 6.01, 7.207], [1.958, 5.981, 7.232], [-1.98, 1.999, 7.285], [-5.976, 6.046, 7.342], [-3.948, 9.983, 8.643], [-0.112, 6.037, 8.743], [-0.007, 9.96, 8.814], [0.022, 2.035, 8.879], [-3.973, 5.911, 8.987], [-3.604, 8.061, 9.99], [-4.003, 11.945, 10.01], [-0.435, 4.067, 10.048], [0.146, 7.974, 10.172], [-4.164, 3.806, 10.293], [2.174, 7.862, 11.4], [-6.231, 3.66, 11.481], [-2.29, 3.225, 11.666], [-1.748, 8.204, 11.749], [-4.715, 8.603, 11.933], [0.444, 5.028, 11.972], [-3.002, 9.952, 13.348], [2.152, 6.332, 13.384], [-1.491, 1.223, 13.41], [-3.838, 4.357, 13.477], [-3.421, 7.234, 13.519], [-0.636, 6.759, 13.525], [-0.259, 9.578, 13.522], [-6.668, 4.814, 13.536], [1.764, 3.628, 13.559], [-1.027, 3.989, 13.612], [3.772, 7.605, 14.252], [-5.038, 5.978, 14.292], [0.948, 7.994, 14.306], [-5.435, 3.192, 14.331], [0.137, 2.364, 14.34], [-2.245, 5.571, 14.348], [-2.68, 2.746, 14.397], [-1.862, 8.411, 14.426], [-4.642, 8.816, 14.427], [0.595, 5.198, 14.478], [2.372, 7.796, 15.979], [-2.854, 11.408, 15.992], [-3.651, 5.786, 16.022], [-0.431, 8.197, 16.032], [-4.059, 2.984, 16.031], [-6.457, 6.189, 16.041], [-3.248, 8.602, 16.056], [-1.244, 2.577, 16.055], [-0.845, 5.393, 16.064], [1.981, 4.989, 16.079], [-0.043, 0.969, 16.881], [0.36, 3.78, 16.921], [0.772, 6.603, 16.903], [-5.264, 4.588, 16.89], [-4.851, 7.384, 16.908], [-4.448, 10.218, 16.886], [1.165, 9.397, 16.891], [-2.454, 4.186, 16.909], [-2.045, 6.995, 16.906], [-1.649, 9.81, 16.893], [-3.045, 10.007, 18.587], [-6.659, 4.787, 18.584], [1.769, 3.584, 18.6], [-0.238, 9.602, 18.588], [-3.851, 4.388, 18.591], [-3.446, 7.193, 18.595], [2.172, 6.397, 18.591], [-1.442, 1.174, 18.585], [-1.043, 3.986, 18.599], [-0.637, 6.796, 18.597], [3.772, 7.597, 19.446], [0.159, 2.381, 19.452], [0.562, 5.19, 19.459], [-5.456, 3.184, 19.446], [-5.055, 5.993, 19.454], [-4.653, 8.8, 19.453], [0.962, 7.998, 19.452], [-2.649, 2.782, 19.45], [-2.246, 5.592, 19.459], [-1.844, 8.399, 19.453], [-3.245, 8.596, 21.141], [-2.844, 11.408, 21.129], [-6.457, 6.198, 21.141], [-0.438, 8.195, 21.144], [-4.047, 2.985, 21.135], [-3.644, 5.798, 21.148], [1.965, 4.987, 21.148], [2.369, 7.795, 21.136], [-1.242, 2.584, 21.142], [-0.84, 5.392, 21.156], [-4.455, 10.197, 21.988], [-0.043, 0.981, 21.985], [0.356, 3.787, 22.023], [-1.641, 9.797, 21.995], [-5.251, 4.599, 21.981], [-4.854, 7.399, 22.014], [0.755, 6.592, 22.011], [1.163, 9.4, 21.995], [-2.439, 4.191, 22.01], [-2.042, 6.996, 22.026]]}, "structure_relaxed_in_r2scan": {"lattice_angstrom": [[4.012, 8.024, 0.0], [-8.024, 4.012, 0.0], [-1.772, 3.616, 39.24]], "species": ["W", "W", "W", "W", "W", "W", "W", "W", "W", "W", "C", "C", "C", "C", "C", "C", "C", "C", "C", "C", "W", "W", "W", "W", "W", "W", "W", "W", "W", "W", "C", "P", "P", "P", "P", "P", "P", "In", "In", "In", "In", "In", "P", "P", "P", "P", "P", "Al", "Al", "Al", "Al", "Al", "P", "P", "P", "P", "P", "In", "In", "In", "In", "In", "P", "P", "P", "P", "P", "Al", "Al", "Al", "Al", "Al", "P", "P", "P", "P", "P", "In", "In", "In", "In", "In", "P", "P", "P", "P", "P", "Al", "Al", "Al", "Al", "Al", "P", "P", "P", "P", "P", "In", "In", "In", "In", "In", "P", "P", "P", "P", "P", "Al", "Al", "Al", "Al", "Al", "P", "P", "P", "P", "P", "P", "W", "W", "W", "W", "W", "W", "W", "W", "W", "W", "C", "C", "C", "C", "C", "C", "C", "C", "C", "C", "W", "W", "W", "W", "W", "W", "W", "W", "W", "W", "C", "C", "C", "C", "C", "C", "C", "C", "C", "C", "W", "W", "W", "W", "W", "W", "W", "W", "W", "W", "C", "C", "C", "C", "C", "C", "C", "C", "C", "C", "W", "W", "W", "W", "W", "W", "W", "W", "W", "W", "C", "C", "C", "C", "C", "C", "C", "C", "C", "C"], "cartesian_positions_angstrom": [[-1.037, 9.186, -15.602], [-1.432, 6.36, -15.588], [-4.254, 6.757, -15.585], [-3.846, 9.57, -15.591], [1.778, 8.793, -15.571], [1.377, 5.959, -15.576], [-4.658, 3.962, -15.563], [-1.844, 3.568, -15.522], [-7.467, 4.362, -15.535], [0.96, 3.157, -15.514], [0.184, 7.619, -14.768], [-2.614, 7.946, -14.765], [-3.446, 2.37, -14.671], [2.961, 7.146, -14.701], [-3.045, 5.173, -14.668], [-5.435, 8.373, -14.658], [-5.881, 5.547, -14.665], [-2.267, 10.781, -14.687], [-0.655, 1.961, -14.617], [-0.226, 4.772, -14.646], [-3.923, 8.006, -13.102], [-1.2, 7.826, -13.112], [1.535, 7.387, -13.118], [-4.51, 5.388, -13.067], [-0.889, 10.526, -13.066], [-2.105, 2.148, -12.991], [-3.708, 10.777, -13.034], [-1.639, 5.114, -12.987], [1.231, 4.741, -12.97], [0.732, 1.768, -12.927], [-0.046, 6.338, -12.34], [-6.128, 4.067, -11.698], [-3.326, 3.826, -11.635], [-0.416, 3.45, -11.655], [-5.536, 7.139, -11.586], [3.054, 8.42, -11.602], [-2.44, 9.163, -11.553], [1.937, 5.811, -10.284], [-1.918, 5.804, -10.155], [-2.025, 2.099, -9.874], [-6.034, 5.74, -9.533], [-2.046, 10.402, -9.436], [0.031, 6.017, -8.455], [-4.262, 10.054, -8.314], [-3.834, 5.994, -8.329], [-3.934, 2.01, -8.19], [-0.088, 1.999, -8.175], [-4.013, 8.026, -7.041], [-0.029, 7.954, -7.029], [0.033, 4.077, -7.023], [-3.937, 4.046, -6.941], [3.907, 7.993, -6.938], [-6.028, 4.006, -5.723], [2.023, 4.009, -5.706], [1.929, 8.017, -5.657], [-1.944, 4.024, -5.668], [-2.022, 8.026, -5.715], [-2.006, 10.03, -4.14], [-6.018, 6.018, -4.14], [2.006, 6.018, -4.14], [-2.006, 2.006, -4.14], [-2.006, 6.018, -4.14], [0.0, 10.03, -2.588], [-4.012, 6.018, -2.588], [-4.012, 10.03, -2.588], [0.0, 2.006, -2.588], [0.0, 6.018, -2.588], [-4.012, 4.012, -1.294], [-4.012, 8.024, -1.294], [0.0, 0.0, -1.294], [0.0, 4.012, -1.294], [0.0, 8.024, -1.294], [-6.018, 4.012, 0.0], [2.006, 4.012, 0.0], [2.006, 8.024, 0.0], [-2.006, 4.012, 0.0], [-2.006, 8.024, 0.0], [-2.006, 10.03, 1.552], [-6.018, 6.018, 1.552], [2.006, 6.018, 1.552], [-2.006, 2.006, 1.552], [-2.006, 6.018, 1.552], [0.0, 10.03, 3.104], [-4.012, 6.018, 3.104], [-4.012, 10.03, 3.104], [0.0, 2.006, 3.104], [0.0, 6.018, 3.104], [-4.012, 4.012, 4.398], [-4.012, 8.024, 4.398], [0.0, 0.0, 4.398], [0.0, 4.012, 4.398], [0.0, 8.024, 4.398], [-6.005, 4.078, 5.704], [2.016, 3.997, 5.712], [2.014, 8.007, 5.711], [-2.01, 3.987, 5.697], [-2.017, 8.031, 5.652], [-1.956, 10.048, 7.163], [-2.07, 6.03, 7.187], [2.037, 5.99, 7.275], [-1.98, 1.987, 7.274], [-5.964, 6.056, 7.339], [-3.899, 10.085, 8.745], [-0.075, 6.014, 8.712], [-0.01, 9.981, 8.781], [0.02, 2.041, 8.887], [-3.947, 5.983, 8.957], [-3.628, 8.115, 10.045], [-3.938, 12.064, 10.187], [-0.448, 4.058, 10.021], [0.134, 7.965, 10.104], [-4.117, 3.874, 10.199], [2.127, 7.82, 11.373], [-6.059, 3.71, 11.589], [-2.536, 3.063, 11.783], [-1.696, 8.1, 11.669], [-4.807, 8.668, 11.954], [0.219, 5.037, 12.001], [-3.194, 9.98, 13.476], [1.991, 6.32, 13.429], [-1.598, 1.194, 13.448], [-4.017, 4.336, 13.469], [-3.604, 7.198, 13.541], [-0.81, 6.748, 13.562], [-0.428, 9.57, 13.498], [-6.872, 4.812, 13.564], [1.597, 3.596, 13.578], [-1.203, 3.947, 13.621], [3.615, 7.568, 14.297], [-5.195, 5.972, 14.305], [0.77, 7.988, 14.301], [-5.605, 3.17, 14.363], [-0.032, 2.383, 14.382], [-2.412, 5.544, 14.36], [-2.861, 2.733, 14.392], [-2.021, 8.392, 14.412], [-4.808, 8.808, 14.436], [0.426, 5.186, 14.473], [2.197, 7.776, 16.01], [-3.013, 11.39, 16.034], [-3.818, 5.77, 16.033], [-0.604, 8.182, 16.05], [-4.223, 2.959, 16.046], [-6.624, 6.168, 16.062], [-3.412, 8.584, 16.066], [-1.414, 2.557, 16.084], [-1.009, 5.378, 16.09], [1.807, 4.974, 16.091], [-0.211, 0.955, 16.906], [0.195, 3.762, 16.935], [0.608, 6.584, 16.922], [-5.423, 4.566, 16.902], [-5.012, 7.366, 16.919], [-4.618, 10.192, 16.911], [1.002, 9.378, 16.906], [-2.622, 4.167, 16.914], [-2.211, 6.982, 16.92], [-1.809, 9.786, 16.911], [-3.212, 9.987, 18.594], [-6.824, 4.768, 18.595], [1.602, 3.565, 18.604], [-0.404, 9.582, 18.597], [-4.016, 4.37, 18.595], [-3.612, 7.175, 18.6], [2.003, 6.377, 18.6], [-1.609, 1.156, 18.595], [-1.208, 3.968, 18.607], [-0.805, 6.777, 18.606], [3.608, 7.579, 19.448], [-0.003, 2.361, 19.455], [0.397, 5.172, 19.463], [-5.618, 3.164, 19.448], [-5.217, 5.972, 19.454], [-4.814, 8.782, 19.456], [0.799, 7.979, 19.455], [-2.813, 2.763, 19.452], [-2.411, 5.574, 19.461], [-2.007, 8.38, 19.459], [-3.412, 8.576, 21.14], [-3.009, 11.388, 21.126], [-6.62, 6.178, 21.132], [-0.606, 8.174, 21.143], [-4.213, 2.966, 21.132], [-3.811, 5.778, 21.142], [1.8, 4.966, 21.14], [2.202, 7.775, 21.129], [-1.406, 2.566, 21.137], [-1.008, 5.372, 21.152], [-4.613, 10.181, 21.979], [-0.203, 0.959, 21.978], [0.189, 3.768, 22.008], [-1.802, 9.782, 21.99], [-5.413, 4.575, 21.977], [-5.014, 7.378, 22.012], [0.589, 6.574, 22.011], [1.003, 9.38, 21.984], [-2.606, 4.171, 22.005], [-2.206, 6.976, 22.025]]}}], "notes_on_the_results": {"notes": ["in cells 1, 2 and 3 the two interfaces together are rich in the semiconductor's anions, as the search could choose among a face's endings and add atoms; a real contact with fewer to draw on could have another barrier", "the search could add or remove atoms at the chemical potentials given, as if from a reservoir, and the interface energy includes what that gained; had the two crystals been their only source, with pure elements left over or the alloy's proportions shifted, the same cells would give 2.66 J/m², or less if those elements reacted in turn", "along (001) this ordered alloy is a stack of pure planes, and the search tried only three of each face's four endings, so which parent compound's layer meets the contact, and a surplus of up to a plane, may come from that limit or from only a slight preference"]}, "run_times": ["structure search with the learned potential PET-MAD, 6 runs (137 to 198 atoms): 601 to 883 s each on 16 vCPUs (AMD EPYC, Intel Xeon).", "r²SCAN relaxation in our DFT code, 3 runs (158 to 198 atoms): 134 to 434 s each on 16 vCPUs (AMD EPYC, Intel Xeon).", "r²SCAN single point in our DFT code (158 atoms): 1,014 s on 16 vCPUs (Intel Xeon).", "r²SCAN single point in our DFT code, 2 runs (198 atoms): 289 to 427 s each on 16 vCPUs (AMD EPYC)."]}